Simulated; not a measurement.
{"formula": "Sc2ZrZn", "space_group": "P4/mmm", "property": "plasma frequency and Fermi velocity", "method": {"name": "r²SCAN", "program": "The DFT code and BoltzTraP2 26.3.1", "known_error": "In our tests on 28 metals, its plasma frequencies missed the measured ones by 13% in the median and were mostly too high, most of all in the magnets Fe and FeSn, at 1.7 and 2.6 times the measured."}, "notes": ["BoltzTraP2 interpolated the bands from 292 irreducible k-points. The sums over the Fermi surface are at 300 K, without spin–orbit coupling. The plasma frequency is Drude's, unscreened. All electrons are taken to have one mean free path λ, which isn't calculated. Correlations that make electrons heavier are left out.", "These are the figures of the magnetic order that is given, and can change much with that order."], "caution": "The crystal's structure or ground state is in some doubt; see the notes after the results.", "values": {"plasma_frequency_eV": 2.56, "rms_fermi_velocity_1e5_m_per_s": 2.41, "resistivity_times_mean_free_path_1e-16_ohm_m2": 20.4, "lowest_plasma_frequency_eV": 2.35, "highest_plasma_frequency_eV": 2.66, "resistivity_times_mean_free_path_along_best_axis_1e-16_ohm_m2": 19.1, "resistivity_times_mean_free_path_along_worst_axis_1e-16_ohm_m2": 23.5}, "structure": {"cell": {"a": 3.238, "c": 8.086}, "sites": [["Sc", "2g", 0, 0, 0.2792], ["Zr", "1c", 0.5, 0.5, 0], ["Zn", "1d", 0.5, 0.5, 0.5]], "relaxed_in": "r²SCAN", "starting_structure": "a calculated one from the Alexandria database"}, "ground_state": {"method": "r²SCAN", "program": "dft", "energy_above_hull_meV_per_atom": 33, "magnetic_order": "antiferromagnetic", "kind_of_order_is_decided_in_this_method": false}, "notes_on_the_results": {"notes": ["The plasma frequency is 2.66 eV in the ab plane and 2.35 along c, with a root mean square of 2.56. On their own k-mesh, these sums have 0.92 states per eV and atom at the Fermi level.", "The resistivity times λ is 19.1 × 10⁻¹⁶ Ω m² in the ab plane and 23.5 along c, with a harmonic mean of 20.4.", "The remaining notes are on the crystal's structure and ground state.", "The magnetic order is undecided, since the lowest states are too close to rank with confidence. Only some starts reach its moments, and DFT often gives such a metal moments that the real one lacks, so this one's may not be real."]}, "run_times": {"this_property": ["r²SCAN single point with band energies, 5 runs (8 atoms, 1,280 k-points, spin-polarised): from 27 s (bands at 50 k-points) to 45 s (bands at 320 k-points) on 16 vCPUs (AMD EPYC), summing to 2.7 min.", "BoltzTraP2, band interpolation and Boltzmann transport, 3 runs (8 atoms, 16 bands): from 4 s (292 irreducible k-points) to 6 s (126 irreducible k-points) on 4 vCPUs (AMD EPYC), summing to 16 s.", "Together these used 44 vCPU-minutes."]}}